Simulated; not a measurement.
{"formula": "CaBi3O6", "space_group": "R-3", "property": "Bader charges", "method": {"name": "r²SCAN, with Bader's analysis of the density", "program": "our DFT code", "known_error": "In our tests on over 100 crystals, our DFT code's and VASP's mean charges of an element differed by 0.01 e in the median, and by about 0.3 e at most, in perchlorates, where our DFT code's match a calculation with all the electrons."}, "notes": ["A Bader charge is not an oxidation state: in a salt it's usually smaller, and in an alloy it also counts how the atoms share the space.", "Our own script averages the atoms' charges, and gives any maximum of the density on a bond between two like atoms of a non-metal or metalloid to those atoms.", "Electrons between the atoms, as in an electride, count as an atom's unless the density has a maximum there.", "The values leave out spin–orbit coupling."], "caution": "The crystal's structure or ground state is in some doubt; see the notes after the results.", "values": {"mean_charges_e": {"Ca": 1.6, "Bi": 1.97, "O": -1.25}, "mean_basin_volumes_Å3": {"Ca": 12.0, "Bi": 18.6, "O": 15.5}}, "structure": {"cell": {"a": 9.705, "c": 11.803}, "sites": [["Ca", "3a", 0, 0, 0], ["Ca", "3b", 0, 0, 0.5], ["Bi", "18f", 0.0282, 0.2637, 0.2153], ["O", "18f", -0.0282, 0.2011, 0.4008], ["O", "18f", 0.0395, 0.1889, 0.8619]], "relaxed_in": "r²SCAN", "starting_structure": "a calculated one from the Alexandria database"}, "ground_state": {"method": "r²SCAN", "program": "our DFT code", "energy_above_hull_meV_per_atom": 93, "magnetic_order": "none"}, "notes_on_the_results": {"notes": ["The remaining notes are on the crystal's structure and ground state.", "By the formula's charges, its Bi has a partly filled s shell, so in the real crystal those ions may split into two valences and open a gap. In our tests BaBiO₃, SrBiO₃ and BiO₂ were metals with one Bi site, but had gaps in lower forms with two."]}, "run_times": {"this_property": ["Our DFT code, r²SCAN single point with Bader charges (20 atoms, 250 k-points): 12 s on 16 vCPUs (AMD EPYC)."]}}